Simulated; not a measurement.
{"formula": "BaCa2MgSi2O8", "space_group": "P-3", "property": "point defect", "of": {"defect": "Al on Si's site"}, "method": {"name": "HSE06 supercell at one k-point, with the atoms held where r²SCAN left them after a search in PBEsol, and corrected for its size", "program": "VASP 6.6.1, with our DFT code for the band gap and the permittivities, and pydefect 0.10.1 for the correction", "known_error": "Only two deep acceptors' levels were checked, which were 0.06 and 0.13 eV deeper than measured."}, "notes": ["Charges from +3 to −1 were calculated, in a supercell of 112 atoms whose images lie 10.9 Å apart. There, at one mean-value k-point, away from Γ, VASP relaxed 16 defect structures with PBEsol, and then, with r²SCAN, the best at each charge that the defect held. A relaxation stops, often at its first step in the second functional, once it is predicted to gain under 4 meV more in the first or 8 meV in the second, and that gain is counted. One that runs out of steps may have up to 50 meV left. The size correction (after Kumagai and Oba) uses a static permittivity of 10.2 to 13.8 by axis.", "The remaining notes are on the crystal's structure and ground state.", "The gap in r²SCAN is typically 20 to 30% too narrow, by our tests."], "caution": "Some of these results are doubtful; see the notes after them.", "values": {"stable_charges": null, "transition_levels": null}, "structure": {"cell": {"a": 5.425, "c": 6.8}, "sites": [["Ba", "1a", 0, 0, 0], ["Ca", "2d", "1/3", "2/3", 0.3407], ["Mg", "1b", 0, 0, 0.5], ["Si", "2d", "1/3", "2/3", 0.7727], ["O", "2d", "1/3", "2/3", 0.0085], ["O", "6g", 0.1163, 0.3544, 0.6752]], "relaxed_in": "r²SCAN", "starting_structure": "a measured one from the Crystallography Open Database"}, "ground_state": {"method": "r²SCAN", "program": "our DFT code", "energy_above_hull_meV_per_atom": 0, "magnetic_order": "none"}, "notes_on_the_results": {"notes": ["VASP then ran HSE06 on four of the defect's structures and on the perfect cell, with the atoms held. Those are the states that were stable in r²SCAN or might become so, and the hybrid hasn't tested any other charge. The valence-band top is the perfect cell's highest level, moved by r²SCAN's step from its k-point to the true top, and the gap of 6.9 eV is HSE06's by our DFT code.", "Its levels in HSE06 aren't settled, since not every run finished soundly.", "Counting from the valence-band top, the study from r²SCAN's energies, in the same gap, has (+1/0) at 0.08 eV; (0/−1) at 1.37 eV.", "These further numbers aren't settled. By HSE06's own states, at +1, 0 and −1, (+1/0) lies 0.40 eV above the valence-band top, and (0/−1) lies 1.31 eV above the valence-band top.", "The remaining notes are on the crystal's structure and ground state.", "Learned potentials relaxed some other structures of this formula and put them higher, and DFT didn't calculate them, so one may still be lower."]}, "run_times": {"this_property": ["Our DFT code, r²SCAN single point (14 atoms, 72 k-points): 8 s on 4 vCPUs (AMD EPYC).", "Our DFT code, HSE06 single point with band energies (14 atoms, 36 k-points, bands at 1 k-point): 34 s on 16 vCPUs (AMD EPYC).", "Our DFT code, r²SCAN single point with band energies (14 atoms, 135 k-points, bands at 4 k-points): 8 s on 4 vCPUs (AMD EPYC).", "Our DFT code, r²SCAN DFPT Γ-point phonons, permittivity and Born charges with their ground state (14 atoms, 72 k-points, further k-points of its own for the field's response): 18 s on 16 vCPUs (AMD EPYC).", "pydefect, finite-size charge corrections, 20 runs: 2 to 4 s each on 4 vCPUs, summing to 53 s.", "Its runs, timed or not, include those on the perfect crystal, and the semilocal search for the defect's structures."]}}